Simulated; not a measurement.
{"formula": "CaTiTeO6", "space_group": "P312", "property": "point defect", "of": {"defect": "O vacancy"}, "method": {"name": "HSE06 supercell at one k-point, with the atoms held where r²SCAN left them after a search in PBEsol, and corrected for its size", "program": "VASP 6.6.1, with our DFT code for the band gap and the permittivities, and pydefect 0.10.1 for the correction", "known_error": "Seven anion vacancies' levels were 0.5 eV from measured ones on average."}, "notes": ["Charges from +2 to 0 were calculated, in a supercell of 72 atoms whose images lie 10.0 Å apart. There, at one mean-value k-point, away from Γ, VASP relaxed six defect structures with PBEsol, and then, with r²SCAN, the best at each charge that the defect held. A relaxation stops, often at its first step in the second functional, once it is predicted to gain under 4 meV more in the first or 8 meV in the second, and that gain is counted. One that runs out of steps may have up to 50 meV left. The size correction (after Kumagai and Oba) uses a static permittivity of 9.3 to 15.8 by axis.", "VASP then ran HSE06 on three of the defect's structures and on the perfect cell, with the atoms held. Those are the states that were stable in r²SCAN or might become so, and the hybrid hasn't tested any other charge. The valence-band top is the perfect cell's highest level, moved by r²SCAN's step from its k-point to the true top, and the gap of 4.3 eV is HSE06's by our DFT code. These values leave out spin–orbit coupling, which hardly changes the ground state's gap.", "In such a compound of Ti, HSE06's gap may be too wide as well as too narrow, and the levels' depths err with it.", "The remaining notes are on the crystal's structure and ground state.", "In a wide-gap oxide of Ti, V, Nb, Ta, Mo or W, the gap in r²SCAN is typically 0 to 15% below the measured edge of absorption, by our tests."], "caution": "Some of these results are doubtful; see the notes after them.", "structure": {"cell": {"a": 5.16, "c": 5.007}, "sites": [["Ca", "1a", 0, 0, 0], ["Ti", "1d", "1/3", "2/3", 0.5], ["Te", "1f", "2/3", "1/3", 0.5], ["O", "6l", 0.3758, 0.0061, 0.7131]], "relaxed_in": "r²SCAN", "starting_structure": "a calculated one, made by putting other elements into a structure from the Materials Project or the Crystallography Open Database and relaxing it with the learned potential PET-OMat"}, "values": {"host_band_gap_eV": 4.29, "stable_charges": [2, 0], "further_charges_may_be_stable": true, "transition_levels": [{"charges": "+2/0", "above_valence_band_eV": 2.26, "below_conduction_band_eV": 2.03}]}, "ground_state": {"method": "r²SCAN", "program": "our DFT code", "energy_above_hull_meV_per_atom": 0, "magnetic_order": "none"}, "notes_on_the_results": {"notes": ["As the Fermi level rises through the gap, the defect's charge goes from +2 to 0. (+2/0) lies 2.26 eV above the valence-band top and 2.03 eV below the conduction-band bottom. It takes more than one electron at once (negative U), and there the charge +1 lies 0.17 eV higher. No negative state was found to be stable in the gap.", "Counting from the valence-band top, the study from r²SCAN's energies, in the same gap, has (+2/0) at 2.20 eV.", "At a charge of +2, its nearest Te (at first 1.93 Å away) moves about 0.3 Å outwards, and its nearest Ti (at first 1.97 Å away) moves about 0.35 Å outwards. At a charge of 0, its nearest Te (at first 1.93 Å away) moves about 0.2 Å inwards, and its nearest Ti (at first 1.97 Å away) moves about 0.35 Å outwards.", "At a charge of 0, HSE06 leaves a force of 1.1 eV/Å, net of any in the perfect cell, on an atom, so that state might gain up to some tenths of an eV by relaxing.", "No run was made at a negative charge, since the search stops where PBEsol shows no level of the defect's own for more electrons, so such a state isn't ruled out."]}, "run_times": {"this_property": ["Our DFT code, r²SCAN single point (9 atoms, 96 k-points): 6 s on 4 vCPUs (AMD EPYC).", "Our DFT code, HSE06 single point with band energies (9 atoms, 4×4×4 k-mesh, bands at 2 k-points): 20 s on 16 vCPUs (AMD EPYC).", "Our DFT code, r²SCAN single point with band energies (9 atoms, 6×6×6 k-mesh, bands at 4 k-points): 8 s on 4 vCPUs (AMD EPYC).", "Our DFT code, r²SCAN DFPT Γ-point phonons, permittivity and Born charges with their ground state (9 atoms, 96 k-points, further k-points of its own for the field's response): 18 s on 16 vCPUs (AMD EPYC).", "pydefect, finite-size charge corrections, 8 runs: 2 to 3 s each on 4 vCPUs (Intel Xeon), summing to 17 s.", "Its runs, timed or not, include those on the perfect crystal, and the semilocal search for the defect's structures."]}}